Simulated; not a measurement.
{"formula": "CsSbF4", "space_group": "Pbam", "property": "point defect", "of": {"defect": "Pm on Sb's site", "site": ["Sb", "4g", 0.0292, 0.3712, 0]}, "method": {"name": "r²SCAN supercell at one k-point, searched from several starting structures in PBEsol, corrected for its size, and set against HSE06's band edges, with the 4f electrons of Pm held in the core, as many as Pm³⁺ has", "program": "VASP 6.6.1, with our DFT code for the band edges and the permittivity, and pydefect 0.10.1 for the correction", "known_error": "This sort of defect wasn't checked systematically, but donors' levels deeper than 0.1 eV were 0.4 eV from measured ones on average, and anion vacancies' 0.6 eV; any level at which the 4f shell of Pm gains or loses an electron is missing, and so is any charge that needs one; formation energies were 0.5 eV off for Schottky and Frenkel pairs, nearly all in halides, and a like calculation of neutral oxygen vacancies was 0.8 eV off."}, "notes": ["The band edges are HSE06's, by our DFT code, 5.8 eV apart. Aligned by the mean electrostatic potential, HSE06's valence-band top lies 0.54 eV below r²SCAN's, and its conduction-band bottom 0.23 eV above r²SCAN's, whose gap is 5.07 eV with the supercell's settings. These values leave out spin–orbit coupling, which narrows the ground state's gap by 0.06 eV. Unless it is said below, a deep level stays put while those edges move, so its depth changes by that edge's shift.", "An electron that might trap itself beside it wasn't sought. Only the nearest neighbours are listed, so longer bonds may be left out.", "The remaining notes are on the crystal's structure and ground state.", "The gap of a halide in r²SCAN is typically 25 to 35% too narrow, by our tests."], "caution": "Some of these results are doubtful; see the notes after them.", "structure": {"cell": {"a": 9.619, "b": 15.702, "c": 6.342}, "sites": [["Cs", "4g", 0.0914, 0.1155, 0], ["Cs", "4h", 0.1384, 0.7624, 0.5], ["Sb", "4g", 0.0292, 0.3712, 0], ["Sb", "4h", 0.2129, 0.499, 0.5], ["F", "4g", 0.112, 0.7182, 0], ["F", "4h", 0.1627, 0.0966, 0.5], ["F", "8i", 0.1106, 0.2949, 0.2236], ["F", "8i", 0.1237, 0.5857, 0.2442], ["F", "8i", 0.1596, 0.9524, 0.2796]], "relaxed_in": "r²SCAN", "starting_structure": "a measured one from the Crystallography Open Database"}, "values": {"stable_charges": null, "transition_levels": null, "formation_energy_with_fermi_level_at_valence_band_top_eV": null, "formation_energy_with_fermi_level_in_mid_gap_eV": null}, "ground_state": {"method": "r²SCAN", "program": "our DFT code", "energy_above_hull_meV_per_atom": 0, "magnetic_order": "none"}, "notes_on_the_results": {"notes": ["Charges from +2 to −2 were calculated, in a supercell of 96 atoms whose images lie 11.5 Å apart. There, at one mean-value k-point, away from Γ, VASP relaxed 15 defect structures with PBEsol, and then, with r²SCAN, the best at each charge that the defect held. A relaxation stops, often at its first step in the second functional, once it is predicted to gain under 4 meV more in the first or 8 meV in the second, and that gain is counted. One that runs out of steps may have up to 50 meV left. The size correction (after Kumagai and Oba) uses a static permittivity of 7.0 to 15.1 by axis. Of two sites it is on the one that is lowest at a charge of 0, by 0.21 eV in PBEsol. Its other charges were started only there, and on another site its levels may differ.", "The defect's levels aren't settled, since at a charge of +2 a run didn't finish or didn't settle.", "The study goes on without counting those runs of the defect, so none of the numbers below is settled. That leaves no calculated state at a charge of +2, though one there may be stable. It may lie far lower, so any formation energy below may be far too high, and any charge beyond those that were calculated is a guess. As the Fermi level rises through the gap, the defect's charge goes from +1 to 0, then −1, then −2. (+1/0) lies 1.68 eV above the valence-band top and 4.16 eV below the conduction-band bottom: its hole traps itself on a single Sb (one with 5 F neighbours). That comes from the closed shell's own orbital, counted from the band edge, which avoids the self-interaction that spreads such a carrier. This level moves with that edge, so HSE06's shift is no part of its depth. In our tests a carrier that spreads this far over its neighbours came out 0.2 to 0.3 eV too deep in a cell of the usual size. This study doesn't try the perfect crystal, which may trap a hole as deeply by itself. (0/−1) lies 4.56 eV above the valence-band top and 1.28 eV below the conduction-band bottom. (−1/−2) lies 4.69 eV above the valence-band top and 1.15 eV below the conduction-band bottom.", "At a charge of 0, it has 7 F at 2.19 to 2.57 Å, where Sb had 5 F at 1.95 to 2.24 Å, and lies 0.3 Å off the site, and 2 F atoms have moved 0.9 to 1.0 Å towards the defect's site. At a charge of −1, with one unpaired electron and 54% of the atoms' spin on one Sb, it has 7 F at 2.21 to 2.43 Å, where Sb had 5 F at 1.95 to 2.24 Å, and lies 0.4 Å off the site, and 2 F atoms have moved 1.2 to 1.3 Å towards the defect's site. At a charge of −2, it has 7 F at 2.21 to 2.40 Å, where Sb had 5 F at 1.95 to 2.24 Å, and lies 0.4 Å off the site, and 2 F atoms have moved 1.2 to 1.3 Å towards the defect's site. At a charge of +1 the defect has the trapped hole. 41% of its orbital is on one Sb, with 51% in all on five F nearby. The Sb's 5 bonds to F, of 1.95 to 2.29 Å, shorten by between 0.02 and 0.28 Å. A bond breaks between one F and one Sb, which part from 2.24 to 2.67 Å.", "Formation energy, not settled: 1.66 eV with the Fermi level in mid-gap (−0.02 eV at the valence-band top and −0.78 eV at the conduction-band bottom), under the conditions of growth that favour the defect most, with chemical potentials, counted from the elements at 0 K, of −7.65 eV for Pm and 0.00 eV for Sb, in equilibrium with solid Cs₂SbF₅ from the Materials Project and solid PmF₃ (structure by analogy). Where the energy is below zero, the defect would form until it had moved the Fermi level.", "At a charge of +1 the defect can capture an electron from the conduction-band bottom, which frees 4.16 eV. Its luminescence isn't settled, since its levels aren't, so these numbers are only for information. The atoms then move, by 9.1 amu^½ Å in mass-weighted distance, and give 2.15 eV to phonons, so the emission peaks at 2.01 eV. Of that relaxation, 0.44 eV is the correction for the cell's size, mostly for the ions' polarisation beyond it. The motion and its forces are only those within the cell. By the forces that set off that motion, the phonons' mean energy is 47 meV, and so the Huang–Rhys factor is 45. That makes the band 0.75 eV wide at half its height in the cold, and 0.88 eV at 300 K. The two states' parabolas cross 0.47 eV up, which is the classical barrier to capture without light. Any error in HSE06's gap passes into these energies.", "At a charge of +2 at least one starting structure didn't settle, or rearranged the whole cell, and is left out. The 4f electrons of Pm are held in the core, so any band edge, level or trapping that they would bring is left out."]}, "run_times": {"this_property": ["Our DFT code, r²SCAN single point (48 atoms, 12 k-points): 34 s on 4 vCPUs (Intel Xeon).", "Our DFT code, HSE06 single point with band energies (48 atoms, 6 k-points, bands at 3 k-points): 5.5 min on 32 vCPUs (Intel Xeon).", "Our DFT code, r²SCAN single point with band energies (48 atoms, 30 k-points, bands at 4 k-points): 24 s on 16 vCPUs (Intel Xeon).", "Our DFT code, r²SCAN DFPT Γ-point phonons, permittivity and Born charges with their ground state (48 atoms, 12 k-points, further k-points of its own for the field's response): 5.9 min on 16 vCPUs (Intel Xeon).", "pydefect, finite-size charge corrections, 18 runs: 2 to 7 s each on 4 vCPUs, summing to 56 s.", "Its runs, timed or not, include those on the perfect crystal, and any on an element, but not those behind its hull of competing phases."]}}